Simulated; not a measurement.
{"formula": "Ca2SnGeTe4", "space_group": "P2/m", "property": "phonon spectrum", "method": {"name": "harmonic phonons by finite displacements in r²SCAN+rVV10", "program": "Our DFT code for the forces and phonopy 4.13 for the interpolation, with our own scripts for the force constants and sums", "known_error": "In our tests of r²SCAN, 11 of 136 crystals with a measured structure had an imaginary mode, and in 7 crystals whose lowest mode was at 20i to 73i cm⁻¹, VASP's lay within 9 cm⁻¹ of it."}, "notes": ["The force constants are from frozen waves at 8 distinct wavevectors, on a superlattice that is at least 8 Å across.", "The LO–TO splitting is from Born charges and ε∞ found by perturbation theory in our DFT code with r²SCAN.", "The optical frequencies at Γ are without the shift of the longitudinal modes.", "The zone's boundary is listed only where a wave doubles the cell.", "The dispersion's lines are in the reciprocal axes of the conventional cell, and run from Γ up to the wave that doubles the primitive cell. A point with * is interpolated, which is least sure for the lowest branches, and can make a real mode imaginary. At ζ = 0 the longitudinal modes have their shift for that direction. On a superlattice under 10 Å across, a low mode with * can be off by half or more, as one was in our test of HfVGe.", "A negative frequency is an imaginary one.", "Wavevectors q are in the reciprocal axes of the conventional cell.", "The values leave out spin–orbit coupling.", "The remaining notes are on the crystal's structure and ground state.", "The gap in r²SCAN+rVV10 is typically 20 to 30% too narrow, by our tests.", "With spin–orbit coupling a gap in r²SCAN+rVV10 is usually too narrow, so it needn't be nearer the real one than the gap without."], "caution": "Some of these results are doubtful; see the notes after them.", "structure": {"cell": {"a": 7.668, "b": 4.421, "c": 7.736, "beta": 109.24}, "sites": [["Ca", "1a", 0, 0, 0], ["Ca", "1e", 0.5, 0.5, 0], ["Sn", "1f", 0, 0.5, 0.5], ["Ge", "1g", 0.5, 0, 0.5], ["Te", "2m", 0.2566, 0, 0.7458], ["Te", "2n", 0.2615, 0.5, 0.2607]], "relaxed_in": "r²SCAN+rVV10", "starting_structure": "a calculated one from the Alexandria database"}, "values": {"has_imaginary_modes": true, "most_imaginary_frequency_cm-1": -19, "most_imaginary_at": "q = (1/2, 0, 1/2)", "highest_frequency_cm-1": 222, "optical_frequencies_at_gamma_cm-1": [16, 39, 48, 50, 60, 73, 75, 87, 89, 104, 105, 107, 114, 118, 119, 142, 152, 163, 170, 192, 197], "highest_longitudinal_frequency_at_gamma_cm-1": 222, "frequencies_at_zone_boundary_cm-1": {"q = (1/2, 0, 1/2)": [-19, 38, 38, 40, 41, 54, 58, 67, 71, 83, 90, 93, 99, 104, 114, 117, 118, 118, 142, 163, 169, 170, 181, 188], "q = (0, 1/2, 0)": [-7, 53, 55, 56, 59, 64, 66, 70, 75, 85, 88, 91, 96, 97, 103, 109, 115, 118, 147, 155, 173, 175, 177, 190], "q = (0, 0, 1/2)": [18, 34, 51, 52, 63, 65, 70, 71, 72, 78, 80, 86, 88, 90, 92, 94, 121, 145, 153, 157, 165, 172, 192, 221], "q = (1/2, 1/2, 0)": [20, 47, 49, 60, 66, 72, 72, 78, 79, 80, 86, 88, 89, 90, 94, 97, 119, 124, 150, 155, 161, 177, 191, 197], "q = (1/2, 0, 0)": [21, 52, 58, 59, 59, 61, 70, 72, 74, 78, 79, 82, 89, 90, 96, 100, 124, 126, 145, 165, 172, 187, 187, 203], "q = (0, 1/2, 1/2)": [24, 60, 66, 67, 67, 68, 70, 77, 77, 82, 83, 84, 89, 91, 101, 101, 104, 112, 151, 163, 172, 177, 185, 194], "q = (1/2, 1/2, 1/2)": [25, 42, 45, 48, 49, 51, 62, 69, 69, 82, 85, 88, 102, 104, 105, 111, 117, 119, 147, 155, 162, 174, 194, 198]}, "dispersion_cm-1": {"(ζ, 0, 0)": {"ζ = 0": [0, 0, 0, 16, 47, 48, 54, 70, 75, 87, 89, 97, 104, 105, 107, 116, 119, 122, 142, 162, 170, 182, 193, 204], "ζ = 1/8*": [14, 15, 19, 20, 49, 51, 55, 70, 75, 85, 88, 96, 102, 104, 105, 114, 120, 123, 142, 162, 170, 182, 192, 204], "ζ = 1/4*": [18, 30, 32, 40, 53, 58, 61, 71, 75, 80, 83, 94, 98, 100, 101, 109, 121, 125, 143, 164, 171, 183, 191, 204], "ζ = 3/8*": [20, 45, 45, 56, 57, 61, 69, 72, 74, 78, 79, 88, 92, 93, 96, 104, 123, 126, 144, 165, 172, 185, 189, 203], "ζ = 1/2": [21, 52, 58, 59, 59, 61, 70, 72, 74, 78, 79, 82, 89, 90, 96, 100, 124, 126, 145, 165, 172, 187, 187, 203]}, "(0, ζ, 0)": {"ζ = 0": [0, 0, 0, 39, 45, 50, 60, 60, 73, 87, 89, 102, 104, 105, 107, 114, 117, 119, 152, 154, 163, 192, 194, 197], "ζ = 1/8*": [18, 25, 38, 40, 54, 57, 61, 65, 71, 86, 87, 97, 101, 103, 110, 114, 115, 117, 153, 157, 161, 188, 193, 194], "ζ = 1/4*": [32, 35, 44, 61, 65, 68, 69, 72, 80, 81, 84, 91, 93, 97, 107, 111, 111, 117, 152, 156, 164, 181, 184, 193], "ζ = 3/8*": [23, 43, 48, 61, 65, 69, 73, 74, 78, 83, 86, 90, 95, 100, 103, 104, 111, 119, 148, 155, 171, 176, 178, 191], "ζ = 1/2": [-7, 53, 55, 56, 59, 64, 66, 70, 75, 85, 88, 91, 96, 97, 103, 109, 115, 118, 147, 155, 173, 175, 177, 190]}, "(0, 0, ζ)": {"ζ = 0": [0, 0, 0, 16, 40, 48, 51, 61, 74, 75, 87, 89, 104, 105, 107, 115, 119, 142, 150, 153, 163, 170, 196, 222], "ζ = 1/8*": [14, 16, 18, 21, 40, 49, 54, 61, 75, 76, 85, 88, 102, 104, 105, 115, 118, 142, 151, 154, 163, 170, 195, 222], "ζ = 1/4*": [16, 29, 32, 41, 42, 53, 60, 65, 76, 80, 82, 83, 98, 100, 101, 108, 120, 143, 152, 155, 164, 171, 194, 221], "ζ = 3/8*": [17, 34, 45, 47, 59, 60, 63, 74, 75, 76, 78, 85, 92, 93, 96, 99, 121, 144, 153, 156, 165, 172, 193, 221], "ζ = 1/2": [18, 34, 51, 52, 63, 65, 70, 71, 72, 78, 80, 86, 88, 90, 92, 94, 121, 145, 153, 157, 165, 172, 192, 221]}}, "density_of_states": {"bin_width_cm-1": 20, "percent_of_modes": [1, 5, 14, 20, 19, 13, 3, 8, 7, 9, 1, 0], "percent_imaginary": 0.1}, "mean_frequency_cm-1": null, "zero_point_energy_meV_per_atom": null, "vibrational_entropy_J_per_K_mol_atoms": null, "isochoric_heat_capacity_J_per_K_mol_atoms": null}, "ground_state": {"method": "r²SCAN+rVV10", "program": "our DFT code", "energy_above_hull_meV_per_atom": 86, "magnetic_order": "none"}, "notes_on_the_results": {"notes": ["There are imaginary modes at 2 of the 8 wavevectors that were calculated. The lowest calculated mode is 19i cm⁻¹ at q = (1/2, 0, 1/2). It has 81% of its kinetic energy on Ge and 19% on Te, and moves the atoms mostly along b. Ge moves furthest. So the crystal would probably distort at 0 K, unless zero-point motion prevents it. Heat can make such a structure stable, which harmonic phonons can't show.", "The sums over the modes don't count as values, since they need every mode to be real. With every imaginary mode, which is 0.1% of all, taken as a real one of the same size, the sums over the zone give a mean frequency of 101 cm⁻¹, a zero-point energy of 18.9 meV per atom, and at 298 K an entropy of 46.0 and a heat capacity of 24.4 J/(K·mol of atoms)."]}, "run_times": {"this_property": ["Our DFT code, r²SCAN+rVV10 single point, 25 runs (8 atoms, 96 k-points): 36 to 52 s each on 4 vCPUs (Intel Xeon), summing to 19 min.", "Our DFT code, r²SCAN+rVV10 single point, 53 runs (16 atoms, 48 k-points): 11 to 55 s each on 16 vCPUs, summing to 22 min.", "Our DFT code, r²SCAN DFPT permittivity and Born charges with their ground state (8 atoms, 96 k-points, further k-points of its own for the field's response): 72 s on 16 vCPUs (Intel Xeon).", "phonopy, phonon spectrum and thermal properties from given force constants (8 atoms): 3 s on 4 vCPUs (AMD EPYC).", "phonopy, phonon density of states from given force constants (8 atoms): 3 s on 4 vCPUs (AMD EPYC).", "phonopy, phonon dispersion from given force constants (8 atoms): 2 s on 4 vCPUs (AMD EPYC).", "Together these used 7.4 vCPU-hours."]}}